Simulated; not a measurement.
{"formula": "RbK2CaI5", "space_group": "Immm", "property": "effective masses", "method": {"name": "r²SCAN+rVV10 without spin–orbit coupling or phonons, as the bare bands' conductivity masses, averaged over each edge's carriers at 300 K", "program": "The DFT code and BoltzTraP2 26.3.1", "known_error": "In our tests against HSE06 with spin–orbit coupling, r²SCAN's mean masses were 8% off for the electrons of 12 semiconductors and 13% off for the holes of nine, which were mostly too light."}, "notes": ["A carrier's mass is the harmonic mean over directions.", "The distance to the next band is the least at one k-point, among the states within 0.1 eV of the edge.", "Spin–orbit coupling on its heavy atoms can change the masses markedly.", "Values are capped at 50 mₑ. A heavier mass is only rough, and the interpolation's noise can make it far too light.", "Coordinates of k are in the reciprocal axes of the conventional cell.", "The remaining notes are on the crystal's structure and ground state.", "The gap of a halide in r²SCAN+rVV10 is typically 25 to 35% too narrow, by our tests.", "With spin–orbit coupling a gap in r²SCAN+rVV10 is usually too narrow, so it needn't be nearer the real one than the gap without."], "caution": "Some of these results are doubtful; see the notes after them.", "values": {"electron_mass_mₑ": 0.4, "electron_masses_by_direction_mₑ": {"along a": 0.38, "along c": 0.38, "along b": 0.44}, "electron_density_of_states_mass_mₑ": 0.39, "effective_density_of_conduction_states_at_300_K_per_cm3": 6.1e+18, "conduction_bottom_at": "Γ", "distance_to_the_next_conduction_band_eV": 0.46, "hole_mass_mₑ": 1.4, "hole_masses_by_direction_mₑ": {"along b": 0.48, "along c": 13, "along a": "over 50"}, "hole_density_of_states_mass_mₑ": 5.4, "effective_density_of_valence_states_at_300_K_per_cm3": 3.2e+20, "valence_top_at": "zone-boundary point k = (0, 0, 1)", "distance_to_the_next_valence_band_eV": 0.02}, "structure": {"cell": {"a": 5.865, "b": 8.461, "c": 16.862}, "sites": [["Rb", "2a", 0, 0, 0], ["K", "4j", 0.5, 0, 0.296], ["Ca", "2c", 0.5, 0.5, 0], ["I", "2d", 0.5, 0, 0.5], ["I", "8l", 0, 0.2528, 0.3666]], "relaxed_in": "r²SCAN+rVV10", "starting_structure": "a calculated one from the Alexandria database"}, "ground_state": {"method": "r²SCAN+rVV10", "program": "dft", "energy_above_hull_meV_per_atom": 76, "magnetic_order": "none"}, "notes_on_the_results": {"notes": ["Holes, whose edge lies at the zone-boundary point k = (0, 0, 1): 0.48 mₑ along b, 13.4 along c and 70 along a, with a harmonic mean of 1.39. Their density-of-states mass, with all bands and valleys, is 5.44 mₑ. At the edge's own wavevector, the next band lies 0.04 eV lower. Among the states within 0.1 eV of the edge, that vertical distance falls to about 0.02 eV.", "With spin–orbit coupling the valence top is at Γ, so the holes' masses may differ from these."]}, "run_times": {"this_property": ["r²SCAN+rVV10 single point with band energies, 3 runs (9 atoms, 24 k-points): from 6 s (bands at 1 k-point) to 61 s (bands at 30 k-points) on 4 vCPUs (Intel Xeon), summing to 83 s.", "r²SCAN+rVV10 single point with band energies, 4 runs (9 atoms, 24 k-points): from 11 s (bands at 320 k-points) to 29 s (bands at 251 k-points) on 16 vCPUs, summing to 77 s.", "BoltzTraP2, band interpolation and Boltzmann transport (9 atoms, 4 bands, 451 irreducible k-points): 13 s on 4 vCPUs (AMD EPYC).", "Together these used 27 vCPU-minutes."]}}